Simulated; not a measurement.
{"formula": "Rb2PoTe3O12", "space_group": "R-3m", "property": "relaxed structure and formation energy", "method": {"name": "r²SCAN", "program": "our DFT code", "known_error": "On oxides and halides in our tests, it missed measured formation enthalpies by 0.07 eV per atom and volumes by 1% on average."}, "notes": ["A learned potential took the relaxation's first steps, and DFT finished it. No distortion of lower symmetry was looked for, except any that an order of spins or orbitals brings, so the crystal may be unstable against one.", "The values with spin–orbit coupling rest on a further run, with no atom moved. All the others leave it out. In our tests on six compounds, our DFT code and VASP differed by 0.01 eV per atom on average in the coupling's effect on the formation energy.", "The hull is built from a list of measured and predicted phases of these elements, in the same method. Most of those were relaxed by a learned potential and then loosely by DFT, which in a few left the potential's cell as it was.", "Without spin–orbit coupling, which lowers free atoms of Tl, Pb, Bi and Po, the cohesive energy is too high.", "The density takes Po's mass number as 209.", "A label such as O1 counts that element's sites, in the structure's order.", "Our list of phases has no other structure of this formula, so none was compared.", "Nearly all the compounds of Po from which the hull is built are copies of like elements' compounds, so a missing competing phase is likelier than usual.", "Polonium has no stable isotope, so this crystal is radioactive."], "caution": "Some of these results are doubtful; see the notes after them.", "structure": {"cell": {"a": 7.301, "c": 18.461}, "sites": [["Rb", "6c", 0, 0, 0.3816], ["Po", "3a", 0, 0, 0], ["Te", "9d", 0.5, 0, 0.5], ["O", "18h", 0.1315, 0.8685, 0.1803], ["O", "18h", 0.1461, 0.8539, 0.9345]], "relaxed_in": "r²SCAN", "before_relaxation": {"source": "a guess, made by putting other elements into another crystal's structure, with its cell estimated from like compounds, by learned potentials and a fit to DFT's volumes", "space_group": "R-3m", "cell": {"a": 7.338, "c": 18.463}, "sites": [["Rb", "6c", 0, 0, 0.3807], ["Po", "3a", 0, 0, 0], ["Te", "9d", 0.5, 0, 0.5], ["O", "18h", 0.1317, 0.8683, 0.1799], ["O", "18h", 0.148, 0.852, 0.9353]]}}, "values": {"formation_energy_eV_per_atom": -1.301, "energy_above_hull_meV_per_atom": 0, "cohesive_energy_eV_per_atom": 3.78, "band_gap_eV": 2.31, "gap_is_direct": false, "least_direct_gap_eV": 2.43, "density_g_per_cm3": 5.58, "volume_Å3_per_atom": 15.78, "magnetic_order": "none", "formation_energy_with_spin_orbit_eV_per_atom": -1.247, "band_gap_with_spin_orbit_eV": 2.25, "least_direct_gap_with_spin_orbit_eV": 2.37, "dimensions_of_bonding": 3, "is_polar": false, "nearest_neighbours_Å": {"Te–O": 1.89, "Po–O": 2.21, "Rb–O": 3.17}, "neighbours": {"Rb": "15 O at 3.17 to 3.67 Å [3 more O at 4.07 Å]", "Po": "6 O at 2.21 Å [PoO₆ octahedron]", "Te": "6 O (2 at 1.89 and 4 at 1.94 Å) [TeO₆ octahedron, angles 84 to 96°]", "O1": "2 Te at 1.94 Å (140° apart) and 2 Rb at 3.20 and 3.53 Å", "O2": "1 Te at 1.89 Å, 1 Po at 2.21 Å (Te–O–Po 131°) and 3 Rb (1 at 3.17 and 2 at 3.67 Å)"}, "lowest_mixture_of_other_formulas": [{"formula": "RbTe2O6", "space_group": "C2/m", "share_of_atoms": 0.5, "formation_energy_eV_per_atom": -1.272, "structure_is_by_analogy": true}, {"formula": "Rb2Te2O7", "space_group": "Pbam", "share_of_atoms": 0.306, "formation_energy_eV_per_atom": -1.35, "structure_is_by_analogy": true}, {"formula": "PoO2", "space_group": "Pbca", "share_of_atoms": 0.167, "formation_energy_eV_per_atom": -1.09, "structure_is_by_analogy": true}, {"formula": "O2", "space_group": "C2/m", "share_of_atoms": 0.028, "formation_energy_eV_per_atom": -0.028, "structure_is_from": "the Materials Project"}], "energy_above_that_mixture_meV_per_atom": -70}, "notes_on_the_results": {"notes": ["Through its 6 O, Po shares corners with 6 Te. Through its 6 O, Te shares corners with 2 Po and 4 Te (Te–O–Te 140°). That count leaves out Rb.", "The formation energy is relative to bcc Rb, simple cubic Po, trigonal Te and O₂ molecules.", "The PoO₂ in the mixture lies 73 meV per atom below a measured form, which is in space group Fm-3m (COD 1534201).", "The relaxed crystal is itself among the listed phases, one built by analogy with a form of Rb₂CeTe₃O₁₂.", "No moments survive from a start with parallel spins.", "The band gap is indirect, from the zone-boundary point k = (0.5, 0, 0.5) to the zone-boundary point k = (0, 0, 1.5). The least direct gap lies at the zone-boundary point k = (0, 0, 1.5). Here k is in the reciprocal axes of the conventional cell.", "Spin–orbit coupling narrows the gap in r²SCAN little, if at all. In our tests on such compounds of Pb, Bi or Po, that gap was typically 20 to 30% narrower than HSE06's, which may itself be too wide."]}, "run_times": {"relaxation_and_ground_state": ["The learned potential PET-MAD, first guess at the structure, which DFT may not use (18 atoms): 18 s on 4 vCPUs (AMD EPYC).", "Our DFT code, r²SCAN single point, 3 runs (18 atoms): from 7 s (3×3×3 k-mesh) to 29 s (3×3×3 k-mesh, spin-polarised) on 4 vCPUs (Intel Xeon), summing to 50 s.", "Our DFT code, r²SCAN relaxation (18 atoms, 3×3×3 k-mesh, 6 steps): 34 s on 4 vCPUs (Intel Xeon).", "Our DFT code, r²SCAN single point with band energies, 2 runs (18 atoms, 50 k-points): 16 s (bands at 8 k-points) and 20 s (bands at 34 k-points) on 4 vCPUs (Intel Xeon).", "Our DFT code, r²SCAN+SOC single point with band energies (18 atoms, 3×3×3 k-mesh, bands at 10 k-points): 33 s on 16 vCPUs (Intel Xeon).", "Together these used 18 vCPU-minutes."]}}